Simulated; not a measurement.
{"formula": "YCoZn2", "space_group": "Cmcm", "property": "altermagnetism and spin splitting", "method": {"name": "r²SCAN", "program": "dft", "known_error": "Its classing of a given order agreed with a second analysis for all 137 antiferromagnets in our tests, so it is as sure as the calculated order and structure."}, "notes": ["The remaining notes are on the crystal's structure and ground state.", "r²SCAN puts the magnetic metals Cr, Fe and Co too low in energy beside many of their compounds, so one that has been made can seem unstable, most of all where that element is among its competing phases.", "r²SCAN can give a metal moments that are too large, or that the real one lacks, and can choose the wrong order."], "values": {"is_altermagnet": false, "largest_spin_moment_within_a_sphere_μB": 1.32}, "structure": {"cell": {"a": 3.803, "b": 9.677, "c": 7.44}, "sites": [["Y", "4c", 0, 0.0608, 0.25], ["Co", "4c", 0, 0.7805, 0.25], ["Zn", "8f", 0, 0.3447, 0.0517]], "relaxed_in": "r²SCAN", "starting_structure": "a calculated one from the Alexandria database"}, "ground_state": {"method": "r²SCAN", "program": "dft", "energy_above_hull_meV_per_atom": 118, "magnetic_order": "antiferromagnetic"}, "notes_on_the_results": {"notes": ["In the calculated order, spins are parallel out to 3.80 Å, and opposed in all of the Co–Co pairs at 4.22 Å and in all at 5.20 Å. The real crystal's pattern can be another.", "It isn't an altermagnet, since a translation takes one spin's atoms to the other's, which makes the two spins' bands the same at every k-point. None of the orders that were searched is one."]}}